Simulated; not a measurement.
{"formula": "ZrPSe", "space_group": "Immm", "property": "band gap", "method": {"name": "HSE06, without phonons or spin–orbit coupling", "program": "dft", "known_error": "In our tests HSE06 closed several narrow gaps, of up to 0.3 eV, and an optical one of 0.75 eV. A zero can also be false where the real crystal has a lower symmetry."}, "notes": ["The calculation keeps the crystal's symmetry, so it could miss a gap that needs orbitals or charges to order, or atoms to pair."], "values": {"band_gap_eV": 0.0}, "structure": {"cell": {"a": 3.601, "b": 5.04, "c": 12.818}, "sites": [["Zr", "4i", 0, 0, 0.3734], ["P", "4g", 0, 0.2278, 0], ["Se", "4j", 0.5, 0, 0.2116]], "relaxed_in": "r²SCAN", "starting_structure": "a calculated one from the Alexandria database"}, "ground_state": {"method": "r²SCAN", "program": "dft", "energy_above_hull_meV_per_atom": 26, "band_gap_eV": 0.0, "magnetic_order": "none"}, "notes_on_the_results": {"notes": ["The valence and conduction bands overlap, by at least 0.16 eV."]}, "run_times": {"this_property": ["HSE06 single point with band energies (6 atoms, 144 k-points, bands at 11 k-points): 19 s on 16 vCPUs (AMD EPYC)."]}}